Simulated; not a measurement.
{"formula": "AlP", "space_group": "F-43m", "property": "the elastic constants, and the bulk, shear and Young's moduli", "method": {"name": "small strains, starting from the crystal as relaxed in vdW-DF-cx", "program": "VASP 6.6.1", "run_in": "vdW-DF-cx", "as_run": ["VASP strained the relaxed crystal, in vdW-DF-cx."], "in_general": "The cell is strained slightly along each independent direction, its atoms are relaxed, and the elastic constants are read from the stresses, in the ground state's own method and magnetic order. The moduli are Hill's means for a dense polycrystal at 0 K. They say how a perfect crystal gives at first, and nothing of when it yields or breaks. Our DFT code, VASP or ABINIT gives the forces and stresses, and our own scripts fit the constants to them. Outside our DFT code they also relax the atoms, and they correct VASP's stress for its cutoff."}, "notes": ["VASP strained the relaxed crystal, in vdW-DF-cx."], "structure": {"cell": {"a": 5.483}, "sites": [["Al", "4a", 0, 0, 0], ["P", "4c", 0.25, 0.25, 0.25]], "relaxed_in": "vdW-DF-cx", "starting_structure": "a measured one from the Crystallography Open Database"}, "values": {"bulk_modulus_in_GPa": 86, "shear_modulus_in_GPa": 46, "Young's_modulus_in_GPa": 117}, "notes_on_the_results": {"notes": ["Elastic constants in GPa (atoms relaxed under strains of about 1%): C₁₁ = 127, C₁₂ = 65.4, C₄₄ = 60.2.", "A polycrystal, by Hill's mean: bulk modulus 85.9 GPa, shear modulus 46.0 GPa, Young's modulus 117 GPa, Poisson's ratio 0.27."]}, "run_times": {"this_calculation": ["The learned potential PET-OMat, finite-difference Hessian to precondition DFT's relaxation, 2 runs (2 atoms): 8 to 9 s each on 4 vCPUs (Intel Xeon).", "VASP, vdW-DF-cx relaxation in a fixed cell for the elastic constants, 2 runs (2 atoms, 432 k-points, 2 steps): 18 to 23 s each on 16 vCPUs (AMD EPYC).", "Together these used 12 vCPU-minutes."]}}